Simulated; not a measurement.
{"formula": "Pa2ZnAl3", "space_group": "P6_3/mmc", "property": "optical response and colour of a metal", "method": {"name": "r²SCAN", "program": "dft", "known_error": "In our tests on 21 metals, its reflectance near 633 nm missed the measured one by 4 percentage points in the median, but by 19 to 28 in copper, TiN and AuAl₂, and in an earlier test by 38 in VN."}, "notes": ["The spectrum is that of independent particles, without local fields or spin–orbit coupling. The free electrons' damping isn't calculated, but taken as 0.1 eV. The transitions between bands are smeared by 0.1 eV, and their lifetimes, which would smooth peaks and dips, are left out.", "A reflectance is a flat surface's at normal incidence, and the colour is that of its mirror reflection in daylight. They and ε are means over polarisations. The film is free-standing and has that mean ε, and the sunlight is AM1.5G. The sphere is far smaller than the wavelength, and a value for a range is a mean over photon energy.", "These are the figures of the magnetic order that is given, and can change much with that order. The plasma energy and colour can be far off if the moments are false. Correlation, which makes the electrons of a narrow f band heavier, is left out, so the real plasma energies are probably lower. r²SCAN misplaces the f levels of Pa, so the transitions from or to them are unreliable.", "The lowest plasmon is taken as the first energy at which ε₁ rises through zero with an ε₂ under 2, or under 5 if that zero is sharp. The strongest peak of energy loss can lie far higher. Over 8 eV ε₁ often grazes zero, so the plasmon can be many eV wide, and another zero could have counted. Its energy hasn't been tested against measurement.", "The remaining notes are on the crystal's structure and ground state.", "Few compounds of Pa have been made, so a missing competing phase is likelier than usual.", "A partly filled 5f shell has several states in r²SCAN, and a calculation can end in one that is up to 0.1 eV per atom above the lowest, with another gap and another ranking of the magnetic orders. In our tests, r²SCAN's volumes for metals with moments on uranium, plutonium or americium ran from 6% too small to 15% too large.", "The ground state's moments on protactinium are the spins alone, without the orbital moments that spin–orbit coupling brings. The real moments on protactinium, and their order, may be quite different, and in many such metals they vanish.", "DFT can miss strong correlation in the 5f bands of protactinium, so the real states at the Fermi level may be quite different."], "caution": "The crystal's structure or ground state is in some doubt; see the notes after the results.", "values": {"unscreened_plasma_energy_of_free_electrons_eV": 3.06, "least_unscreened_plasma_energy_over_polarisations_eV": 2.94, "polarisation_of_plasmon_and_onset": "along c", "lowest_plasmon_eV": 15.38, "interband_onset_eV": null, "reflectance_percent": {"450 nm": 56, "550 nm": 57, "633 nm": 63, "650 nm": 64}, "permittivity_at_633_nm": {"ε1": -8.6, "ε2": 21}, "interband_ε2": {"0.5 eV": 139, "0.75 eV": 100, "1 eV": 60, "1.25 eV": 38, "1.5 eV": 34, "2 eV": 20, "3 eV": 16, "5 eV": 10}, "plasmonic_quality_−ε1/ε2_at_633_nm": 0.41, "colour_CIELAB": {"L*": 81, "a*": 2, "b*": 2, "C*": 3}, "sunlight_absorbed_by_an_opaque_piece_percent": 33, "daylight_through_a_10_nm_film_percent": 22, "width_of_hyperbolic_range_eV": 0.0, "absorption_of_a_small_sphere_in_water_um2_per_um3": {"400 to 700 nm": 14, "700 to 1350 nm": 3.6}, "mean_interband_ε2_from_800_to_2500_nm": 69}, "structure": {"cell": {"a": 5.605, "c": 8.518}, "sites": [["Pa", "4f", "1/3", "2/3", 0.0893], ["Zn", "2a", 0, 0, 0], ["Al", "6h", 0.828, 0.656, 0.25]], "relaxed_in": "r²SCAN", "starting_structure": "a calculated one from the Open Quantum Materials Database"}, "ground_state": {"method": "r²SCAN", "program": "dft", "energy_above_hull_meV_per_atom": 0, "magnetic_order": "ferromagnetic", "kind_of_order_is_decided_in_this_method": false}, "notes_on_the_results": {"notes": ["The free electrons' plasma energy is 3.06 eV (2.9 across c and 3.3 along c). The plasmon is given for light polarised along c, where the crystal conducts best. That polarisation's ε₁ first rises through zero at 2.19 eV, but with an ε₂ of 21 that is too damped to count as a plasmon. The lowest zero that is sharp, or has little loss, is the plasmon at 15.38 eV.", "For light polarised along c, the ε₂ of the transitions between bands is already over 1 at 0.3 eV, the lowest energy that is looked at, so no onset is given. A clear window, in which it stays under 1 just above the plasmon, is looked for only where the plasmon lies under 5 eV.", "At 633 nm, depending on the polarisation, it reflects 65% across c and 60% along c, a contrast of 6 points by the unrounded values.", "The absorption of a small sphere of it in water has no strong, clear peak between 0.5 and 5 eV, but rises to 52 μm² per μm³ by 5 eV. The sphere's plasmon needs ε₁ near −3.5 and a small ε₂.", "From 2.19 eV to 2.33 eV, ε₁ is negative for one polarisation and positive for another, and that is the widest of several such stretches. But to count as hyperbolic it has to be larger in size than ε₂ in both, and no such range is 0.05 eV wide. Within that stretch it comes nearest at 2.24 eV, where ε is −5.6 + 18i across c and 0.81 + 22i along c.", "The remaining notes are on the crystal's structure and ground state.", "The magnetic order is undecided, since the lowest states are too close to rank with confidence. DFT often gives a metal weak moments that the real one lacks, so this one's may not be real."]}, "run_times": {"this_property": ["r²SCAN single point with independent-particle optics (12 atoms, 600 k-points, 116 empty bands, k·p interpolation between the k-points, spin-polarised): 96 min on 4 vCPUs (Intel Xeon 6975P-C)."]}}